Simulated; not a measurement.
{"formula": "Pd2ZnAl6", "space_group": "C2/m", "property": "plasma frequency and Fermi velocity", "method": {"name": "r²SCAN", "program": "The DFT code and BoltzTraP2 26.3.1", "known_error": "In our tests on 28 metals, its plasma frequencies missed the measured ones by 13% in the median and were mostly too high, most of all in the magnets Fe and FeSn, at 1.7 and 2.6 times the measured."}, "notes": ["BoltzTraP2 interpolated the bands from 13476 irreducible k-points. The sums over the Fermi surface are at 300 K, without spin–orbit coupling. The plasma frequency is Drude's, unscreened. All electrons are taken to have one mean free path λ, which isn't calculated. Correlations that make electrons heavier are left out."], "structure": {"cell": {"a": 4.763, "b": 8.252, "c": 6.887, "beta": 92.88}, "sites": [["Pd", "4i", 0.3298, 0, 0.6715], ["Zn", "2a", 0, 0, 0], ["Al", "4g", 0, 0.3341, 0], ["Al", "8j", 0.1756, 0.1633, 0.3354]], "relaxed_in": "r²SCAN", "starting_structure": "a calculated one from the Alexandria database"}, "values": {"plasma_frequency_eV": 5.09, "rms_fermi_velocity_1e5_m_per_s": 7.22, "resistivity_times_mean_free_path_1e-16_ohm_m2": 14.9, "lowest_plasma_frequency_eV": 4.7, "highest_plasma_frequency_eV": 5.36, "resistivity_times_mean_free_path_along_best_axis_1e-16_ohm_m2": 13.3, "resistivity_times_mean_free_path_along_worst_axis_1e-16_ohm_m2": 18.0}, "ground_state": {"method": "r²SCAN", "program": "dft", "energy_above_hull_meV_per_atom": 100, "magnetic_order": "none"}, "notes_on_the_results": {"notes": ["The plasma frequency is 5.36 eV at 7° from [101], 5.19 along b and 4.70 at 25° from a, with a root mean square of 5.09. On their own k-mesh, these sums have 0.29 states per eV and atom at the Fermi level.", "The resistivity times λ is 13.3 × 10⁻¹⁶ Ω m² at 19° from the normal to the ab plane, 14.0 along b and 18.0 at 19° from a, with a harmonic mean of 14.9.", "The remaining notes are on the crystal's structure and ground state.", "The crystal's relaxation began in space group P-1 with 9 atoms in the primitive cell, and ended within 0.03 Å of the higher symmetry of space group C2/m."]}, "run_times": {"this_property": ["r²SCAN single point with band energies, 20 runs (9 atoms, 320 k-points): from 7 s (bands at 320 k-points) to 24 s (bands at 1,549 k-points) on 16 vCPUs, summing to 5.3 min.", "BoltzTraP2, band interpolation and Boltzmann transport, 3 runs (9 atoms, 6 bands): from 14 s (304 irreducible k-points) to 36 s (2,167 irreducible k-points) on 4 vCPUs (Intel Xeon), summing to 67 s.", "BoltzTraP2, band interpolation and Boltzmann transport, 2 runs (9 atoms, 6 bands): 97 s (6,197 irreducible k-points) and 7.3 min (13,476 irreducible k-points) on 32 vCPUs (AMD EPYC).", "Together these used 6.3 vCPU-hours."]}}